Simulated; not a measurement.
{"formula": "LaSnSe", "space_group": "P4/nmm", "property": "orbital make-up of the electronic states", "method": {"name": "r²SCAN+rVV10, with Löwdin's projections of the states", "program": "our DFT code", "known_error": "In our tests on 61 crystals, our DFT code and VASP agreed within 0.05 eV on a centre and 1 point on a share nine times in ten, but another choice of orbitals often changes a share by 10 to 60% of itself, and typically moves a centre by 0.1 eV, or by 0.3 for an early metal's d and 0.7 for a metal's p."}, "notes": ["Our DFT code projects the states on free atoms' orbitals, made orthogonal by Löwdin's method, and our own script averages over energy, so counts and shares are approximate.", "A shell's centre is the mean energy of the middle 80% of its filled states, over all its element's atoms, and its marks are the means around their 10% and 90% points. Its count includes its share of the bonds, so a formally empty shell has one too.", "Energies are from the Fermi level, and states are counted down to −12 eV, or −17 for La 5d, Sn 5s, Sn 5p and Se 4p. A shell may have gaps between its marks, so its centre is a mean and needn't be a level. Weight in a distant band can pull a mark far out, and the centre too.", "Densities of states are of both spins, and are converged to about 5%, except beside narrow peaks and in dips. Those at the Fermi level are averaged over about 0.1 eV, so beside a steep edge they take in its tail.", "The rest of the states lies in shells that aren't named, such as most elements' outer s, or in no orbital, as between the atoms. Most metals' empty p shells aren't projected on, so their neighbours' counts and shares take in part of that weight.", "The d shell of La is wide enough to take in part of the neighbours' states, so its weight in the filled states and at the Fermi level can be too high.", "The f shell of La is empty in the free atom, so its count is mixed in from other states, and its weight in the filled states and at the Fermi level depends much on the projection.", "These states are calculated without spin–orbit coupling, which would split Se 4p and Sn 5p."], "values": {"filled_shells": {"La 5d": {"electrons_per_atom": 1.9, "centre_eV": null, "lower_mark_eV": null, "upper_mark_eV": -0.4}, "La 4f": {"electrons_per_atom": 0.2, "centre_eV": -1.84, "lower_mark_eV": -3.4, "upper_mark_eV": -0.3}, "Sn 5s": {"electrons_per_atom": 1.4, "centre_eV": -6.92, "lower_mark_eV": -9.4, "upper_mark_eV": -3.0}, "Sn 5p": {"electrons_per_atom": 2.6, "centre_eV": -2.21, "lower_mark_eV": null, "upper_mark_eV": -0.4}, "Se 4p": {"electrons_per_atom": 4.5, "centre_eV": -2.91, "lower_mark_eV": -4.0, "upper_mark_eV": -1.7}}, "states_at_the_fermi_level_per_eV_per_atom": 0.51, "mean_states_per_eV_per_atom_in_ranges_from_the_fermi_level": {"−1.5 to 0 eV": 0.48, "−0.3 to 0 eV": 0.42, "0 to 0.3 eV": 0.5, "0 to 1.5 eV": 0.25}, "shares_at_the_fermi_level_percent": {"Sn 5p": 45, "La 5d": 41, "La 4f": 5, "Se 4p": 4, "Sn 5s": 3, "the rest": 3}, "states_at_the_fermi_level_per_eV_per_atom_of_its_element": {"La 5d": 0.63, "La 4f": 0.079, "Sn 5s": 0.047, "Sn 5p": 0.69, "Se 4p": 0.066}}, "structure": {"origin_choice": 2, "cell": {"a": 4.206, "c": 9.571}, "sites": [["La", "2c", 0.25, 0.25, 0.3035], ["Sn", "2a", 0.75, 0.25, 0], ["Se", "2c", 0.25, 0.25, 0.6265]], "relaxed_in": "r²SCAN+rVV10", "starting_structure": "a calculated one from the Alexandria database"}, "ground_state": {"method": "r²SCAN+rVV10", "program": "our DFT code", "energy_above_hull_meV_per_atom": 18, "magnetic_order": "none"}, "repeats": [{"of": "the analysis of the shells", "report": ["Where the record gives no value, any figure that this repeat has for it isn't a value either.", "Our own script projected VASP's r²SCAN+rVV10 states of our DFT code's structure on free atoms' orbitals, made orthogonal by Löwdin's method, so counts and shares are approximate.", "Filled states per atom, of the shells that this analysis covers, with their centre, and in brackets their mean energies around the 10% and the 90% mark: La 5d, 1.9 electrons at −2.93 eV (−9.19 to −0.42); La 4f, 0.2 electrons at −1.85 eV (−3.46 to −0.33); Sn 5s, 1.4 electrons at −6.92 eV (−9.44 to −2.94); Sn 5p, 2.6 electrons at −2.24 eV (−7.05 to −0.38); Se 4p, 4.5 electrons at −2.91 eV (−3.98 to −1.71).", "Energies are from the Fermi level, and states are counted down to −12 eV, or −17 for La 5d, Sn 5s, Sn 5p and Se 4p. A shell may have gaps between its marks, and a little weight in a distant band can pull either one far out. The d shell of La is wide enough to take in part of its neighbours' states, so its count can be too high. The f shell of La is empty in the free atom, so what is counted in it is mixed in from other states, and depends much on the projection."]}, {"of": "the analysis of the Fermi level", "report": ["Where the record gives no value, any figure that this repeat has for it isn't a value either.", "Our own script projected VASP's r²SCAN+rVV10 states of our DFT code's structure on free atoms' orbitals, made orthogonal by Löwdin's method, so counts and shares are approximate.", "States at the Fermi level, per eV and per atom of each element: La 5d 0.589, La 4f 0.078, Sn 5s 0.044, Sn 5p 0.643 and Se 4p 0.062. So the states there are 40% La 5d, 5% La 4f, 3% Sn 5s, 44% Sn 5p, 4% Se 4p and 3% in other orbitals. The d shell of La is wide enough to take in part of its neighbours' states, so its share can be too high. The f shell of La is empty in the free atom, so its share depends much on the projection.", "All the states, of both spins, per eV and atom: 0.487 at the Fermi level. Below it they average 0.418 over 0.3 eV and 0.483 over 1.5 eV, and above it 0.498 and 0.246.", "Within 1.5 eV of the Fermi level, and averaged over about 0.1 eV, that density is highest (0.88) at −0.60 eV, and stays above half of that from −0.88 to −0.28 eV. It is lowest (0.14) at +0.55 eV."]}], "notes_on_the_results": {"notes": ["Part of La 5d lies far down, among the s bands, which pull its lower mark down to −9.3 eV, and can pull its centre too, which comes out at −2.92 eV, so neither is given as a value.", "Part of Sn 5p lies far down, among the s bands, which pull its lower mark down to −7.0 eV, so that isn't given as a value.", "Within 1.5 eV of the Fermi level the density of states, per eV and atom and averaged over about 0.1 eV, is highest (0.88) at −0.60 eV. It stays above half of that from −0.88 to −0.28 eV. Within 1.5 eV of the Fermi level it is lowest (0.15) at +0.55 eV."]}, "run_times": {"this_property": ["Our DFT code, r²SCAN+rVV10 single point with density of states (6 atoms, 324 k-points, 1,792-point k-mesh for the density of states): 14 s on 16 vCPUs (AMD EPYC)."]}}